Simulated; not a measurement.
{"formula": "MgSO4·11H2O", "space_group": "P-1", "property": "orbital make-up of the electronic states", "method": {"name": "r²SCAN+rVV10, with Löwdin's projections of the states", "program": "our DFT code", "known_error": "In our tests on 61 crystals, our DFT code and VASP agreed within 0.05 eV on a centre and 1 point on a share nine times in ten, but another choice of orbitals often changes a share by 10 to 60% of itself, and typically moves a centre by 0.1 eV, or by 0.3 for an early metal's d and 0.7 for a metal's p."}, "notes": ["Our DFT code projects the states on free atoms' orbitals, made orthogonal by Löwdin's method, and our own script averages over energy, so counts and shares are approximate.", "A shell's centre is the mean energy of the middle 80% of its filled states, over all its element's atoms, and its marks are the means around their 10% and 90% points. Its count includes its share of the bonds, so a formally empty shell has one too.", "What a shell has below the lowest energy that is counted, as in the 2s bands of N, O and F, is left out, so its count can be short.", "Energies are from the valence-band top, and states are counted down to −12 eV. A shell may have gaps between its marks, so its centre is a mean and needn't be a level. Weight in a distant band can pull a mark far out, and the centre too.", "The shares of the highest filled and the lowest empty state are means over any states that are degenerate with them. Those within 0.3 eV can differ, since a flatter band nearby can outweigh that state.", "The remaining notes are on the crystal's structure and ground state.", "In a crystal of molecules, the gap in r²SCAN+rVV10 was typically 35 to 45% narrower than by G₀W₀ in our tests."], "caution": "Some of these results are doubtful; see the notes after them.", "values": {"filled_shells": {"H 1s": {"electrons_per_atom": 0.4, "centre_eV": -6.27, "lower_mark_eV": -7.2, "upper_mark_eV": -3.6}, "S 3p": {"electrons_per_atom": 1.2, "centre_eV": -5.63, "lower_mark_eV": -7.1, "upper_mark_eV": -3.3}, "O 2p": {"electrons_per_atom": 5.0, "centre_eV": -2.96, "lower_mark_eV": -6.7, "upper_mark_eV": -0.4}}, "shares_within_0.3_eV_of_the_valence_band_top_percent": {"O 2p": 99, "the rest": 1}, "shares_within_0.3_eV_of_the_conduction_band_bottom_percent": {"H 1s": 56, "O 2p": 3, "the rest": 41}, "shares_of_the_highest_filled_state_percent": {"O 2p": 99, "the rest": 1}, "shares_of_the_lowest_empty_state_percent": {"H 1s": 56, "O 2p": 2, "the rest": 42}}, "structure": {"cell": {"a": 6.698, "b": 6.621, "c": 17.23, "alpha": 88.94, "beta": 89.66, "gamma": 62.07}, "sites": [["Mg", "1a", 0, 0, 0], ["Mg", "1b", 0, 0, 0.5], ["H", "2i", 0.0311, 0.5898, 0.2162], ["H", "2i", 0.0401, 0.0389, 0.6566], ["H", "2i", 0.0666, 0.7432, 0.7404], ["H", "2i", 0.0811, 0.91, 0.8426], ["H", "2i", 0.1224, 0.5833, 0.5708], ["H", "2i", 0.1299, 0.1909, 0.6124], ["H", "2i", 0.141, 0.2801, 0.4251], ["H", "2i", 0.1641, 0.0326, 0.2606], ["H", "2i", 0.2057, 0.6664, 0.1021], ["H", "2i", 0.2204, 0.2563, 0.974], ["H", "2i", 0.2381, 0.5659, 0.9209], ["H", "2i", 0.2639, 0.5874, 0.2318], ["H", "2i", 0.286, 0.1455, 0.0576], ["H", "2i", 0.283, 0.4001, 0.8541], ["H", "2i", 0.3044, 0.8735, 0.8841], ["H", "2i", 0.3401, 0.2992, 0.1582], ["H", "2i", 0.4065, 0.6855, 0.0633], ["H", "2i", 0.4015, 0.3806, 0.357], ["H", "2i", 0.4383, 0.8101, 0.5398], ["H", "2i", 0.4298, 0.1362, 0.3427], ["H", "2i", 0.4479, 0.7722, 0.4504], ["H", "2i", 0.4645, 0.0419, 0.1808], ["S", "2i", 0.4044, 0.3149, 0.7001], ["O", "2i", 0.001, 0.0909, 0.254], ["O", "2i", 0.0071, 0.2772, 0.4472], ["O", "2i", 0.0337, 0.1181, 0.6075], ["O", "2i", 0.1551, 0.8813, 0.8938], ["O", "2i", 0.1727, 0.5646, 0.1917], ["O", "2i", 0.1865, 0.1674, 0.0132], ["O", "2i", 0.208, 0.4339, 0.7528], ["O", "2i", 0.2513, 0.7134, 0.0536], ["O", "2i", 0.3089, 0.4029, 0.9098], ["O", "2i", 0.3235, 0.3158, 0.6204], ["O", "2i", 0.3446, 0.826, 0.4941], ["O", "2i", 0.3862, 0.2546, 0.3818], ["O", "2i", 0.441, 0.147, 0.1369], ["O", "2i", 0.4535, 0.5705, 0.2987], ["O", "2i", 0.4616, 0.9264, 0.272]], "relaxed_in": "r²SCAN+rVV10", "starting_structure": "a calculated one from the Materials Project"}, "ground_state": {"method": "r²SCAN+rVV10", "program": "our DFT code", "energy_above_hull_meV_per_atom": 2, "magnetic_order": "none"}, "notes_on_the_results": {"notes": ["The rest of the states lies in shells that aren't named, such as most elements' outer s, or in no orbital, as between the atoms. At the conduction-band bottom it is so large that the named shells are a poor description. Most metals' empty p shells aren't projected on, so their neighbours' counts and shares take in part of that weight."]}, "run_times": {"this_property": ["Our DFT code, r²SCAN+rVV10 single point with density of states (78 atoms, 75 k-points, 400-point k-mesh for the density of states): 8.9 min on 16 vCPUs (Intel Xeon)."]}}